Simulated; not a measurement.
{"formula": "TcO2", "space_group": "P2_1/c", "property": "band gap", "method": {"name": "HSE06, without phonons or spin–orbit coupling", "program": "dft", "known_error": "In our one test on a magnet of a 4d or 5d metal HSE06's gap was about 2 eV wider than the measured one, and in 44 magnetic insulators of 3d metals it missed by 0.7 eV on average."}, "notes": ["Whether the gap is direct is judged in the zone of the magnetic cell, which is twice as large as the crystal's primitive cell and folds its bands.", "The remaining notes are on the crystal's structure and ground state.", "r²SCAN can choose the wrong magnetic order, or give one to a crystal that really has none."], "caution": "Some of these results are doubtful; see the notes after them.", "values": {"band_gap_eV": 1.78, "gap_type": "indirect", "least_direct_gap_eV": 1.83}, "structure": {"cell": {"a": 5.508, "b": 4.804, "c": 5.533, "beta": 117.84}, "sites": [["Tc", "4e", 0.2375, 0.0079, 0.2208], ["O", "4e", 0.1139, 0.7015, 0.3791], ["O", "4e", 0.3938, 0.1839, 0.5944]], "relaxed_in": "r²SCAN", "starting_structure": "a calculated one from the Materials Project"}, "ground_state": {"method": "r²SCAN", "program": "dft", "energy_above_hull_meV_per_atom": 0, "band_gap_eV": 0.45, "magnetic_order": "antiferromagnetic"}, "notes_on_the_results": {"notes": ["HSE06 can hold up moments and open a false gap in a compound of a 4d or 5d metal that is really a metal, as many ruthenates and molybdates are."]}, "run_times": {"this_property": ["HSE06 single point with band energies (24 atoms, 32 k-points, bands at 7 k-points, spin-polarised): 83 s on 16 vCPUs (AMD EPYC)."]}}